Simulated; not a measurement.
{"formula": "La3Rh4Sb4", "space_group": "Immm", "property": "electric field gradients and quadrupole couplings", "method": {"name": "r²SCAN", "program": "dft", "known_error": "In our tests on 74 crystals, 83 quadrupole couplings of various elements lay typically 10% from the measured ones, and within 25% four times in five, though small ones can be far off."}, "notes": ["The gradients are for atoms at rest. Vzz is the tensor's principal value of largest size. A coupling is the size of eQVzz/h, for the isotope's tabulated quadrupole moment Q (Stone, IAEA, INDC(NDS)-0833, 2021). A site's number counts its element's sites in the structure's order.", "Spin–orbit coupling is left out, which can move the gradients at and beside Sb. In our tests it moved some heavy elements' by next to nothing, and Bi's in Bi₂Se₃ by over half."], "caution": "Some of these results are doubtful; see the notes after them.", "structure": {"cell": {"a": 4.284, "b": 4.474, "c": 27.021}, "sites": [["La", "2a", 0, 0, 0], ["La", "4j", 0.5, 0, 0.3526], ["Rh", "4i", 0, 0, 0.2505], ["Rh", "4j", 0.5, 0, 0.0997], ["Sb", "4i", 0, 0, 0.446], ["Sb", "4j", 0.5, 0, 0.1951]], "relaxed_in": "r²SCAN", "starting_structure": "a calculated one from the Open Quantum Materials Database"}, "values": {"sites": {"La1": {"Vzz_1e21_V_per_m2": 2.07, "asymmetry": 0.5, "isotope": "139La", "quadrupole_coupling_size_MHz": 10.3, "highest_NQR_line_MHz": 2.16}, "La2": {"Vzz_1e21_V_per_m2": -2.9, "asymmetry": 0.6, "isotope": "139La", "quadrupole_coupling_size_MHz": 14.5, "highest_NQR_line_MHz": 2.98}, "Rh1": {"Vzz_1e21_V_per_m2": -4.27, "asymmetry": 0.01}, "Rh2": {"Vzz_1e21_V_per_m2": 10.9, "asymmetry": 0.35}, "Sb1": {"Vzz_1e21_V_per_m2": 27.6, "asymmetry": 0.16, "Vzz_axis": "along c", "isotope": "121Sb", "quadrupole_coupling_size_MHz": 362, "highest_NQR_line_MHz": 108}, "Sb2": {"Vzz_1e21_V_per_m2": -8.38, "asymmetry": 0.2, "Vzz_axis": "along c (towards a neighbouring Rh)", "isotope": "121Sb", "quadrupole_coupling_size_MHz": 110, "highest_NQR_line_MHz": 32.8}}}, "ground_state": {"method": "r²SCAN", "program": "dft", "energy_above_hull_meV_per_atom": 13, "magnetic_order": "none"}, "notes_on_the_results": {"notes": ["By Löwdin's projections, Sb1's p orbital along the axis of Vzz holds 1.01 electrons, and the two across it 1.30 each on average; Sb2's p orbital along the axis of Vzz holds 1.17 electrons, and the two across it 1.13 each on average. These counts move charge from anions to cations, so they compare only between sites with like neighbours, and to about 0.03 electron. In our tests such counts followed large changes of a gradient, but not always those of about 10%.", "At La1, La2, Rh1 and Rh2, a coarser mesh of k-points may change the gradient by up to a quarter, or by 0.04 × 10²¹ V/m² where it is small."]}, "run_times": {"this_property": ["r²SCAN single point with electric field gradients, 2 runs (11 atoms): 15 s (400 k-points) and 20 s (768 k-points) on 16 vCPUs (AMD EPYC).", "r²SCAN single point (11 atoms, 400 k-points): 21 s on 16 vCPUs (AMD EPYC).", "Together these used 15 vCPU-minutes."]}}